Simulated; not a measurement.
{"formula": "Sr3MgPdO6", "space_group": "R-3c", "property": "refractive index and optical absorption", "method": {"name": "r²SCAN by independent particles, moved to HSE06's gap, without excitons, local fields, phonons or spin–orbit coupling", "program": "dft", "known_error": "In our tests on 54 crystals with direct gaps over 1.2 eV, it missed the refractive index measured below the gap by 3% on average, while Abbe numbers were about a quarter too high, and absorption near the edge was often only half the measured."}, "notes": ["If this gap lies between the filled and the empty d levels of Pd, excitations within that shell can absorb light far below it.", "The onsets share the error of HSE06's gap. We have no test on such crystals, and in our tests on nine compounds of Pd, Pt or Ir without moments, none an oxide, fluoride or chloride, HSE06 missed the measured gap by 0.3 eV on average, either way.", "The remaining notes are on the crystal's structure and ground state.", "In our tests on compounds of Rh, Ir, Pd, Pt or Au with oxygen or a halogen, the gap in r²SCAN was typically 30 to 50% narrower than HSE06's, which may itself be too wide."], "values": {"refractive_index_at_long_wavelengths": 2.07, "electronic_permittivity": 4.28, "refractive_index_at_589_nm": 2.14, "refractive_index_at_589_nm_by_polarisation": {"across c": 2.11, "along c": 2.21}, "birefringence_at_long_wavelengths": 0.083, "birefringence_at_589_nm": 0.099, "abbe_number": 20, "onset_of_direct_absorption_at_1_per_μm_eV": 4.15, "onset_above_band_gap_eV": 0.13, "onset_of_direct_absorption_at_10_per_μm_eV": 4.37, "direct_absorption_at_589_nm_per_μm": 0, "efficiency_of_an_ideal_solar_cell_0.5_μm_thick_by_direct_absorption_percent": 0.0}, "structure": {"cell": {"a": 9.635, "c": 11.014}, "sites": [["Sr", "18e", 0.3667, 0, 0.25], ["Mg", "6a", 0, 0, 0.25], ["Pd", "6b", 0, 0, 0], ["O", "36f", 0.0218, 0.1726, 0.3851]], "relaxed_in": "r²SCAN", "starting_structure": "a guess, made by putting other elements into another crystal's structure, and relaxing or resizing it with learned potentials"}, "ground_state": {"method": "r²SCAN", "program": "dft", "energy_above_hull_meV_per_atom": 0, "magnetic_order": "none"}, "notes_on_the_results": {"notes": ["Every transition is moved up by 1.39 eV, which makes the least direct gap 4.04 eV, as in HSE06. The band gap in HSE06 is 4.01 eV, and without phonons nothing is absorbed between the two.", "The transition across r²SCAN's least direct gap, at Γ, is forbidden or nearly so: its Kane energy 2|p|²/m is under 0.01 eV. The first transition at that point whose mean Kane energy is 1 eV or more lies 0.59 eV higher.", "The polarisations' onsets lie close together: their spread, from where one reaches 1 per μm to where all do, is 0.07 eV.", "Up to 11 eV, the mean ε₂, smoothed, has peaks of 6.3 at 5.0 eV, 5.3 at 6.6 eV and 3.7 at 10.1 eV."]}, "run_times": {"this_property": ["HSE06 single point with band energies (22 atoms, 32 k-points, bands at 1 k-point): 27 s on 16 vCPUs (AMD EPYC).", "r²SCAN single point with independent-particle optics, 2 runs (22 atoms, 54 k-points): 22 s (1 k-point for the optics, 75 empty bands) and 12 min (105 empty bands) on 4 vCPUs (AMD EPYC).", "Together these used 56 vCPU-minutes."]}}